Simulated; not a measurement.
{"material": "monolayer TiS₃ on TiN(100)", "family": "contacts to monolayer semiconductors", "design": {"channel": "TiS3", "contact": "TiN", "face": null}, "system": "monolayer TiS₃ on TiN(100)", "channel": "TiS₃", "contact": "TiN", "contact_structure": "rock salt", "contact_face": "(100)", "method": "One unstrained sheet on a slab of the contact, relaxed in r²SCAN+rVV10 by our DFT code, with 0.1 eV of Gaussian smearing, from a structure that the learned potential PET-MAD had chosen and relaxed. The free sheet's HSE06 band edges, with spin–orbit shifts from r²SCAN in VASP, are placed by the electrostatic potential at the sheet's innermost atoms. The values are the cells' weighted mean.", "check_against_measurements": {"summary": "Against published spectra of 18 monolayers on clean conductors (such as those of Bruix et al.), hole barriers were 0.20 eV off (root mean square, and 0.64 at worst), and the change from one channel to another 0.13 eV off, while three monolayer transistors' electron barriers (Xing et al. and Liu et al.) were 0.16 to 0.63 eV under the calculated ones. The change from one contact to another is much less sure: in those spectra it was 0.23 eV off, no better than predicting no change (0.20), and in devices, mostly of thicker flakes that were calculated as one sheet, it was 0.34 eV off against 0.42, a gain that rests on one laboratory's series, with only 5 of 14 large calculated changes measured at half their size or more. One more measured contact gave no result, as its relaxation didn't settle. A later comparison, with one spectrum each of MoSSe, WSSe, PtTe₂, phosphorene, arsenene and PbI₂ (such as that of Sakano et al.), was worse: their hole barriers were 0.38 eV off (0.73 for phosphorene), and a change of channel 0.41 eV, against 0.73 for predicting none. Beyond those, only the dichalcogenides of Mo and W, PtSe₂, InSe and GaSe were compared. The other properties, the metallic compounds and most of the other contacts weren't.", "properties": {"electron barrier": {"bar": "missed, with an error of 0.23 eV in a change of contact in spectra, against 0.20 for predicting no change, though it met the bar in devices and, over all the spectra, for a change of channel", "least_change_taken_as_resolved": "0.45 eV"}, "hole barrier": {"bar": "missed, with an error of 0.23 eV in a change of contact in spectra, against 0.20 for predicting no change, though it met the bar in devices and, over all the spectra, for a change of channel", "least_change_taken_as_resolved": "0.45 eV"}}, "failed": {"a barrier's change between two contacts, against spectra": "an error in a change of 0.23 eV, against a bar of 0.40 and 0.20 for predicting no change, though it beat that against devices"}}, "limits": "This is an ideal, clean and static contact to an undoped sheet, unlike a metal that is evaporated straight onto one. The free sheet's edges are moved rigidly, which leaves out the contact's screening of the gap and the mixing of their states. Barriers read from transistors can be far lower. Only pure Fe, Co and Ni have spin, and no charge density wave is looked for, though a contact's free top layer can relax into one. The sheet can shift one thin slab's work function by up to about 0.3 eV.", "caution": "Some of these results are doubtful; see the notes after them.", "definitions": "The electron barrier is the sheet's conduction edge less the Fermi level, and the hole barrier the Fermi level less its valence edge. The spacing is between the two facing planes of atoms. The work of separation parts the two without letting either relax.", "free_sheet": {"structure": "ZrSe₃ type", "lattice_A": [3.401, 5.006], "ionisation_energy_eV": 5.817, "electron_affinity_eV": 4.702}, "values": {"electron_barrier_eV": 0.063, "hole_barrier_eV": 1.052, "work_function_of_slab_underside_eV": 2.891, "vacuum_level_change_on_adding_sheet_eV": 1.964, "rigid_work_of_separation_J_per_m2": 1.061, "spacing_between_outer_planes_A": 2.82}, "cells": [{"contact_thickness": "5 planes", "contact_strains": [0.0436, -0.0028], "area_A2": 102.15, "weight": 0.5, "values": {"electron_barrier_eV": 0.065, "hole_barrier_eV": 1.05, "work_function_of_slab_underside_eV": 2.881, "vacuum_level_change_on_adding_sheet_eV": 1.975, "rigid_work_of_separation_J_per_m2": 1.068, "spacing_between_outer_planes_A": 2.814}, "largest_force_eV_per_A": 0.026, "structure_from_learned_potential": {"cell_A": [[-6.802, 0.0, 0.0], [-3.401, -15.018, 0.0], [0.0, 0.0, 31.112]], "symbols": ["Ti", "Ti", "S", "S", "S", "S", "S", "S", "Ti", "Ti", "S", "S", "S", "S", "S", "S", "Ti", "Ti", "S", "S", "S", "S", "S", "S", "Ti", "Ti", "S", "S", "S", "S", "S", "S", "Ti", "Ti", "S", "S", "S", "S", "S", "S", "Ti", "Ti", "S", "S", "S", "S", "S", "S", "Ti", "Ti", "Ti", "Ti", "Ti", "Ti", "Ti", "Ti", "Ti", "Ti", "Ti", "N", "N", "N", "N", "N", "N", "N", "N", "N", "N", "N", "Ti", "Ti", "Ti", "Ti", "Ti", "Ti", "Ti", "Ti", "Ti", "Ti", "Ti", "N", "N", "N", "N", "N", "N", "N", "N", "N", "N", "N", "Ti", "Ti", "Ti", "Ti", "Ti", "Ti", "Ti", "Ti", "Ti", "Ti", "Ti", "N", "N", "N", "N", "N", "N", "N", "N", "N", "N", "N", "Ti", "Ti", "Ti", "Ti", "Ti", "Ti", "Ti", "Ti", "Ti", "Ti", "Ti", "N", "N", "N", "N", "N", "N", "N", "N", "N", "N", "N", "Ti", "Ti", "Ti", "Ti", "Ti", "Ti", "Ti", "Ti", "Ti", "Ti", "Ti", "N", "N", "N", "N", "N", "N", "N", "N", "N", "N", "N"], "positions_A": [[-13.792, -23.494, 22.574], [-12.132, -21.056, 19.89], [-13.775, -22.175, 18.439], [-12.097, -22.468, 24.061], [-14.032, -20.169, 18.091], [-12.054, -19.537, 23.97], [-13.825, -20.992, 21.603], [-12.083, -23.52, 20.799], [-13.757, -18.502, 22.515], [-11.974, -15.953, 19.839], [-13.459, -16.842, 18.062], [-12.044, -17.501, 23.993], [-13.744, -14.857, 18.477], [-12.058, -14.562, 24.073], [-13.693, -16.017, 21.614], [-12.082, -18.498, 20.703], [-10.368, -23.488, 22.6], [-8.74, -21.06, 19.842], [-10.414, -21.956, 18.131], [-8.683, -22.443, 24.058], [-10.579, -19.943, 18.48], [-8.668, -19.515, 23.988], [-10.405, -21.034, 21.611], [-8.699, -23.523, 20.783], [-10.356, -18.503, 22.481], [-8.601, -15.948, 19.917], [-10.113, -17.038, 18.443], [-8.66, -17.48, 23.975], [-10.304, -15.005, 18.167], [-8.647, -14.544, 24.067], [-10.317, -15.97, 21.624], [-8.626, -18.498, 20.707], [-10.363, -13.505, 22.612], [-8.588, -10.959, 20.161], [-10.939, -12.092, 17.998], [-8.653, -12.505, 24.088], [-10.235, -10.211, 18.474], [-8.683, -9.489, 24.067], [-10.407, -11.017, 21.718], [-8.68, -13.46, 20.812], [-6.949, -13.517, 22.591], [-5.29, -11.072, 19.904], [-7.302, -11.982, 18.474], [-5.264, -12.525, 24.112], [-6.817, -10.004, 18.355], [-5.269, -9.462, 24.101], [-6.891, -10.977, 21.774], [-5.238, -13.497, 20.802], [-5.587, -2.726, 15.354], [-2.81, -1.409, 15.407], [-0.011, 0.011, 15.412], [-7.103, -6.85, 15.411], [-4.298, -5.42, 15.405], [-1.523, -4.105, 15.349], [-8.649, -10.918, 15.354], [-5.898, -9.575, 15.373], [-3.113, -8.199, 15.371], [-7.405, -13.653, 15.367], [-4.618, -12.256, 15.429], [-5.412, -14.332, 15.461], [-9.398, -12.969, 15.441], [-6.64, -11.603, 15.435], [-3.554, -3.419, 15.428], [-0.787, -2.058, 15.443], [-4.805, -0.685, 15.443], [-5.098, -7.519, 15.455], [-2.297, -6.138, 15.441], [-6.318, -4.766, 15.45], [-3.865, -10.224, 15.426], [-7.899, -8.877, 15.454], [-0.773, -2.048, 13.349], [-4.792, -0.683, 13.349], [-5.411, -14.335, 13.349], [-2.319, -6.144, 13.349], [-6.338, -4.778, 13.349], [-3.556, -3.413, 13.349], [-3.865, -10.24, 13.349], [-7.884, -8.874, 13.349], [-5.102, -7.509, 13.349], [-9.43, -12.97, 13.349], [-6.648, -11.605, 13.349], [-7.42, -13.653, 13.361], [-4.638, -12.287, 13.361], [-8.657, -10.922, 13.361], [-5.565, -2.73, 13.361], [-2.783, -1.365, 13.361], [0.0, 0.0, 13.361], [-7.111, -6.826, 13.361], [-4.329, -5.461, 13.361], [-1.546, -4.096, 13.361], [-5.875, -9.557, 13.361], [-3.092, -8.192, 13.361], [-2.783, -1.365, 11.245], [0.0, 0.0, 11.245], [-7.42, -13.653, 11.245], [-4.329, -5.461, 11.245], [-1.546, -4.096, 11.245], [-5.565, -2.73, 11.245], [-5.875, -9.557, 11.245], [-3.092, -8.192, 11.245], [-7.111, -6.826, 11.245], [-4.638, -12.287, 11.245], [-8.657, -10.922, 11.245], [-9.43, -12.97, 11.244], [-6.648, -11.605, 11.244], [-3.865, -10.24, 11.244], [-0.773, -2.048, 11.244], [-4.792, -0.683, 11.244], [-5.411, -14.335, 11.244], [-2.319, -6.144, 11.244], [-6.338, -4.778, 11.244], [-3.556, -3.413, 11.244], [-7.884, -8.874, 11.244], [-5.102, -7.509, 11.244], [-4.792, -0.683, 9.15], [-5.411, -14.335, 9.15], [-9.43, -12.97, 9.15], [-6.338, -4.778, 9.15], [-3.556, -3.413, 9.15], [-0.773, -2.048, 9.15], [-7.884, -8.874, 9.15], [-5.102, -7.509, 9.15], [-2.319, -6.144, 9.15], [-6.648, -11.605, 9.15], [-3.865, -10.24, 9.15], [-4.638, -12.287, 9.135], [-8.657, -10.922, 9.135], [-5.875, -9.557, 9.135], [-2.783, -1.365, 9.135], [0.0, 0.0, 9.135], [-7.42, -13.653, 9.135], [-4.329, -5.461, 9.135], [-1.546, -4.096, 9.135], [-5.565, -2.73, 9.135], [-3.092, -8.192, 9.135], [-7.111, -6.826, 9.135], [0.0, 0.0, 7.164], [-7.42, -13.653, 7.164], [-4.638, -12.287, 7.164], [-1.546, -4.096, 7.164], [-5.565, -2.73, 7.164], [-2.783, -1.365, 7.164], [-3.092, -8.192, 7.164], [-7.111, -6.826, 7.164], [-4.329, -5.461, 7.164], [-8.657, -10.922, 7.164], [-5.875, -9.557, 7.164], [-6.648, -11.605, 7.0], [-3.865, -10.24, 7.0], [-7.884, -8.874, 7.0], [-4.792, -0.683, 7.0], [-5.411, -14.335, 7.0], [-9.43, -12.97, 7.0], [-6.338, -4.778, 7.0], [-3.556, -3.413, 7.0], [-0.773, -2.048, 7.0], [-5.102, -7.509, 7.0], [-2.319, -6.144, 7.0]]}, "structure_after_dft": {"cell_A": [[-6.802, 0.0, 0.0], [-3.401, -15.018, 0.0], [0.0, 0.0, 31.112]], "symbols": ["Ti", "Ti", "S", "S", "S", "S", "S", "S", "Ti", "Ti", "S", "S", "S", "S", "S", "S", "Ti", "Ti", "S", "S", "S", "S", "S", "S", "Ti", "Ti", "S", "S", "S", "S", "S", "S", "Ti", "Ti", "S", "S", "S", "S", "S", "S", "Ti", "Ti", "S", "S", "S", "S", "S", "S", "Ti", "Ti", "Ti", "Ti", "Ti", "Ti", "Ti", "Ti", "Ti", "Ti", "Ti", "N", "N", "N", "N", "N", "N", "N", "N", "N", "N", "N", "Ti", "Ti", "Ti", "Ti", "Ti", "Ti", "Ti", "Ti", "Ti", "Ti", "Ti", "N", "N", "N", "N", "N", "N", "N", "N", "N", "N", "N", "Ti", "Ti", "Ti", "Ti", "Ti", "Ti", "Ti", "Ti", "Ti", "Ti", "Ti", "N", "N", "N", "N", "N", "N", "N", "N", "N", "N", "N", "Ti", "Ti", "Ti", "Ti", "Ti", "Ti", "Ti", "Ti", "Ti", "Ti", "Ti", "N", "N", "N", "N", "N", "N", "N", "N", "N", "N", "N", "Ti", "Ti", "Ti", "Ti", "Ti", "Ti", "Ti", "Ti", "Ti", "Ti", "Ti", "N", "N", "N", "N", "N", "N", "N", "N", "N", "N", "N"], "positions_A": [[-13.773, -23.472, 22.473], [-12.128, -21.003, 19.809], [-13.767, -22.092, 18.331], [-12.08, -22.448, 23.977], [-13.982, -20.058, 18.101], [-12.061, -19.497, 23.916], [-13.815, -20.97, 21.542], [-12.052, -23.491, 20.697], [-13.758, -18.474, 22.438], [-11.984, -15.933, 19.78], [-13.538, -16.878, 18.106], [-12.036, -17.462, 23.929], [-13.74, -14.847, 18.349], [-12.052, -14.507, 23.978], [-13.701, -15.977, 21.545], [-12.08, -18.465, 20.643], [-10.363, -23.47, 22.495], [-8.73, -21.011, 19.777], [-10.414, -21.94, 18.116], [-8.665, -22.44, 23.977], [-10.566, -19.901, 18.366], [-8.677, -19.487, 23.927], [-10.401, -20.995, 21.542], [-8.674, -23.486, 20.697], [-10.356, -18.473, 22.409], [-8.583, -15.938, 19.811], [-10.142, -17.032, 18.352], [-8.652, -17.452, 23.918], [-10.297, -14.991, 18.122], [-8.637, -14.5, 23.978], [-10.312, -15.952, 21.544], [-8.634, -18.479, 20.643], [-10.354, -13.476, 22.497], [-8.659, -10.967, 19.962], [-10.625, -11.988, 18.16], [-8.653, -12.464, 23.989], [-10.192, -9.988, 18.409], [-8.664, -9.465, 23.986], [-10.383, -10.992, 21.631], [-8.666, -13.455, 20.7], [-6.944, -13.475, 22.476], [-5.26, -10.963, 19.838], [-7.134, -11.935, 18.393], [-5.264, -12.471, 23.999], [-6.712, -9.929, 18.177], [-5.25, -9.458, 23.995], [-6.937, -10.938, 21.631], [-5.242, -13.459, 20.7], [-5.609, -2.684, 15.394], [-2.796, -1.452, 15.426], [-0.014, 0.06, 15.438], [-7.094, -6.894, 15.437], [-4.318, -5.372, 15.427], [-1.505, -4.146, 15.391], [-8.66, -10.92, 15.376], [-5.898, -9.6, 15.428], [-3.122, -8.157, 15.412], [-7.39, -13.675, 15.41], [-4.611, -12.257, 15.431], [-5.407, -14.324, 15.465], [-9.406, -12.969, 15.459], [-6.635, -11.606, 15.442], [-3.556, -3.415, 15.44], [-0.794, -2.062, 15.451], [-4.808, -0.689, 15.452], [-5.105, -7.52, 15.463], [-2.303, -6.14, 15.452], [-6.319, -4.764, 15.454], [-3.878, -10.24, 15.444], [-7.908, -8.877, 15.46], [-0.773, -2.048, 13.381], [-4.792, -0.683, 13.381], [-5.411, -14.335, 13.381], [-2.319, -6.144, 13.381], [-6.338, -4.778, 13.381], [-3.556, -3.413, 13.381], [-3.865, -10.24, 13.381], [-7.884, -8.874, 13.381], [-5.102, -7.509, 13.381], [-9.43, -12.97, 13.381], [-6.648, -11.605, 13.381], [-7.42, -13.653, 13.39], [-4.638, -12.287, 13.39], [-8.657, -10.922, 13.39], [-5.565, -2.73, 13.39], [-2.783, -1.365, 13.39], [0.0, 0.0, 13.39], [-7.111, -6.826, 13.39], [-4.329, -5.461, 13.39], [-1.546, -4.096, 13.39], [-5.875, -9.557, 13.39], [-3.092, -8.192, 13.39], [-2.783, -1.365, 11.275], [0.0, 0.0, 11.275], [-7.42, -13.653, 11.275], [-4.329, -5.461, 11.275], [-1.546, -4.096, 11.275], [-5.565, -2.73, 11.275], [-5.875, -9.557, 11.275], [-3.092, -8.192, 11.275], [-7.111, -6.826, 11.275], [-4.638, -12.287, 11.275], [-8.657, -10.922, 11.275], [-9.43, -12.97, 11.28], [-6.648, -11.605, 11.28], [-3.865, -10.24, 11.28], [-0.773, -2.048, 11.28], [-4.792, -0.683, 11.28], [-5.411, -14.335, 11.28], [-2.319, -6.144, 11.28], [-6.338, -4.778, 11.28], [-3.556, -3.413, 11.28], [-7.884, -8.874, 11.28], [-5.102, -7.509, 11.28], [-4.792, -0.683, 9.187], [-5.411, -14.335, 9.187], [-9.43, -12.97, 9.187], [-6.338, -4.778, 9.187], [-3.556, -3.413, 9.187], [-0.773, -2.048, 9.187], [-7.884, -8.874, 9.187], [-5.102, -7.509, 9.187], [-2.319, -6.144, 9.187], [-6.648, -11.605, 9.187], [-3.865, -10.24, 9.187], [-4.638, -12.287, 9.176], [-8.657, -10.922, 9.176], [-5.875, -9.557, 9.176], [-2.783, -1.365, 9.176], [0.0, 0.0, 9.176], [-7.42, -13.653, 9.176], [-4.329, -5.461, 9.176], [-1.546, -4.096, 9.176], [-5.565, -2.73, 9.176], [-3.092, -8.192, 9.176], [-7.111, -6.826, 9.176], [0.0, 0.0, 7.198], [-7.42, -13.653, 7.198], [-4.638, -12.287, 7.198], [-1.546, -4.096, 7.198], [-5.565, -2.73, 7.198], [-2.783, -1.365, 7.198], [-3.092, -8.192, 7.198], [-7.111, -6.826, 7.198], [-4.329, -5.461, 7.198], [-8.657, -10.922, 7.198], [-5.875, -9.557, 7.198], [-6.648, -11.605, 7.043], [-3.865, -10.24, 7.043], [-7.884, -8.874, 7.043], [-4.792, -0.683, 7.043], [-5.411, -14.335, 7.043], [-9.43, -12.97, 7.043], [-6.338, -4.778, 7.043], [-3.556, -3.413, 7.043], [-0.773, -2.048, 7.043], [-5.102, -7.509, 7.043], [-2.319, -6.144, 7.043]]}}, {"contact_thickness": "6 planes", "contact_strains": [0.0436, -0.0028], "area_A2": 102.15, "weight": 0.5, "values": {"electron_barrier_eV": 0.062, "hole_barrier_eV": 1.054, "work_function_of_slab_underside_eV": 2.9, "vacuum_level_change_on_adding_sheet_eV": 1.954, "rigid_work_of_separation_J_per_m2": 1.054, "spacing_between_outer_planes_A": 2.825}, "largest_force_eV_per_A": 0.028, "structure_from_learned_potential": {"cell_A": [[-6.802, 0.0, 0.0], [-3.401, -15.018, 0.0], [0.0, 0.0, 33.227]], "symbols": ["Ti", "Ti", "S", "S", "S", "S", "S", "S", "Ti", "Ti", "S", "S", "S", "S", "S", "S", "Ti", "Ti", "S", "S", "S", "S", "S", "S", "Ti", "Ti", "S", "S", "S", "S", "S", "S", "Ti", "Ti", "S", "S", "S", "S", "S", "S", "Ti", "Ti", "S", "S", "S", "S", "S", "S", "Ti", "Ti", "Ti", "Ti", "Ti", "Ti", "Ti", "Ti", "Ti", "Ti", "Ti", "N", "N", "N", "N", "N", "N", "N", "N", "N", "N", "N", "Ti", "Ti", "Ti", "Ti", "Ti", "Ti", "Ti", "Ti", "Ti", "Ti", "Ti", "N", "N", "N", "N", "N", "N", "N", "N", "N", "N", "N", "Ti", "Ti", "Ti", "Ti", "Ti", "Ti", "Ti", "Ti", "Ti", "Ti", "Ti", "N", "N", "N", "N", "N", "N", "N", "N", "N", "N", "N", "Ti", "Ti", "Ti", "Ti", "Ti", "Ti", "Ti", "Ti", "Ti", "Ti", "Ti", "N", "N", "N", "N", "N", "N", "N", "N", "N", "N", "N", "Ti", "Ti", "Ti", "Ti", "Ti", "Ti", "Ti", "Ti", "Ti", "Ti", "Ti", "N", "N", "N", "N", "N", "N", "N", "N", "N", "N", "N", "Ti", "Ti", "Ti", "Ti", "Ti", "Ti", "Ti", "Ti", "Ti", "Ti", "Ti", "N", "N", "N", "N", "N", "N", "N", "N", "N", "N", "N"], "positions_A": [[-13.792, -23.498, 24.686], [-12.131, -21.056, 22.002], [-13.774, -22.174, 20.552], [-12.097, -22.472, 26.172], [-14.033, -20.169, 20.203], [-12.055, -19.541, 26.082], [-13.826, -20.994, 23.716], [-12.085, -23.523, 22.911], [-13.758, -18.505, 24.627], [-11.973, -15.954, 21.953], [-13.464, -16.842, 20.18], [-12.045, -17.504, 26.106], [-13.74, -14.855, 20.591], [-12.057, -14.566, 26.187], [-13.692, -16.02, 23.728], [-12.083, -18.5, 22.816], [-10.37, -23.492, 24.711], [-8.74, -21.06, 21.953], [-10.412, -21.958, 20.245], [-8.684, -22.447, 26.17], [-10.578, -19.945, 20.592], [-8.669, -19.519, 26.101], [-10.404, -21.036, 23.724], [-8.7, -23.526, 22.895], [-10.357, -18.506, 24.594], [-8.599, -15.949, 22.028], [-10.115, -17.038, 20.557], [-8.661, -17.483, 26.088], [-10.302, -15.005, 20.28], [-8.648, -14.547, 26.182], [-10.316, -15.972, 23.737], [-8.627, -18.5, 22.82], [-10.364, -13.508, 24.726], [-8.591, -10.963, 22.272], [-10.94, -12.093, 20.112], [-8.654, -12.508, 26.202], [-10.238, -10.211, 20.588], [-8.684, -9.492, 26.178], [-10.408, -11.02, 23.831], [-8.68, -13.463, 22.927], [-6.949, -13.521, 24.705], [-5.291, -11.075, 22.018], [-7.306, -11.985, 20.585], [-5.264, -12.529, 26.227], [-6.821, -10.006, 20.472], [-5.271, -9.466, 26.212], [-6.894, -10.98, 23.887], [-5.239, -13.499, 22.916], [-5.587, -2.725, 17.464], [-2.81, -1.409, 17.516], [-0.01, 0.01, 17.521], [-7.103, -6.85, 17.52], [-4.298, -5.42, 17.514], [-1.522, -4.105, 17.46], [-8.648, -10.918, 17.463], [-5.897, -9.574, 17.482], [-3.113, -8.199, 17.48], [-7.405, -13.653, 17.476], [-4.618, -12.256, 17.537], [-5.412, -14.332, 17.574], [-9.399, -12.969, 17.554], [-6.64, -11.602, 17.548], [-3.554, -3.418, 17.541], [-0.787, -2.058, 17.556], [-4.804, -0.684, 17.556], [-5.097, -7.518, 17.567], [-2.296, -6.138, 17.554], [-6.318, -4.766, 17.562], [-3.865, -10.224, 17.539], [-7.898, -8.877, 17.566], [-0.773, -2.048, 15.458], [-4.792, -0.683, 15.458], [-5.411, -14.335, 15.458], [-2.319, -6.144, 15.458], [-6.338, -4.778, 15.458], [-3.556, -3.413, 15.458], [-3.865, -10.24, 15.458], [-7.884, -8.874, 15.458], [-5.102, -7.509, 15.458], [-9.43, -12.97, 15.458], [-6.648, -11.605, 15.458], [-7.42, -13.653, 15.476], [-4.638, -12.287, 15.476], [-8.657, -10.922, 15.476], [-5.565, -2.73, 15.476], [-2.783, -1.365, 15.476], [0.0, 0.0, 15.476], [-7.111, -6.826, 15.476], [-4.329, -5.461, 15.476], [-1.546, -4.096, 15.476], [-5.875, -9.557, 15.476], [-3.092, -8.192, 15.476], [-2.783, -1.365, 13.378], [0.0, 0.0, 13.378], [-7.42, -13.653, 13.378], [-4.329, -5.461, 13.378], [-1.546, -4.096, 13.378], [-5.565, -2.73, 13.378], [-5.875, -9.557, 13.378], [-3.092, -8.192, 13.378], [-7.111, -6.826, 13.378], [-4.638, -12.287, 13.378], [-8.657, -10.922, 13.378], [-9.43, -12.97, 13.336], [-6.648, -11.605, 13.336], [-3.865, -10.24, 13.336], [-0.773, -2.048, 13.336], [-4.792, -0.683, 13.336], [-5.411, -14.335, 13.336], [-2.319, -6.144, 13.336], [-6.338, -4.778, 13.336], [-3.556, -3.413, 13.336], [-7.884, -8.874, 13.336], [-5.102, -7.509, 13.336], [-4.792, -0.683, 11.227], [-5.411, -14.335, 11.227], [-9.43, -12.97, 11.227], [-6.338, -4.778, 11.227], [-3.556, -3.413, 11.227], [-0.773, -2.048, 11.227], [-7.884, -8.874, 11.227], [-5.102, -7.509, 11.227], [-2.319, -6.144, 11.227], [-6.648, -11.605, 11.227], [-3.865, -10.24, 11.227], [-4.638, -12.287, 11.263], [-8.657, -10.922, 11.263], [-5.875, -9.557, 11.263], [-2.783, -1.365, 11.263], [0.0, 0.0, 11.263], [-7.42, -13.653, 11.263], [-4.329, -5.461, 11.263], [-1.546, -4.096, 11.263], [-5.565, -2.73, 11.263], [-3.092, -8.192, 11.263], [-7.111, -6.826, 11.263], [0.0, 0.0, 9.15], [-7.42, -13.653, 9.15], [-4.638, -12.287, 9.15], [-1.546, -4.096, 9.15], [-5.565, -2.73, 9.15], [-2.783, -1.365, 9.15], [-3.092, -8.192, 9.15], [-7.111, -6.826, 9.15], [-4.329, -5.461, 9.15], [-8.657, -10.922, 9.15], [-5.875, -9.557, 9.15], [-6.648, -11.605, 9.133], [-3.865, -10.24, 9.133], [-7.884, -8.874, 9.133], [-4.792, -0.683, 9.133], [-5.411, -14.335, 9.133], [-9.43, -12.97, 9.133], [-6.338, -4.778, 9.133], [-3.556, -3.413, 9.133], [-0.773, -2.048, 9.133], [-5.102, -7.509, 9.133], [-2.319, -6.144, 9.133], [-5.411, -14.335, 7.165], [-9.43, -12.97, 7.165], [-6.648, -11.605, 7.165], [-3.556, -3.413, 7.165], [-0.773, -2.048, 7.165], [-4.792, -0.683, 7.165], [-5.102, -7.509, 7.165], [-2.319, -6.144, 7.165], [-6.338, -4.778, 7.165], [-3.865, -10.24, 7.165], [-7.884, -8.874, 7.165], [-8.657, -10.922, 7.0], [-5.875, -9.557, 7.0], [-3.092, -8.192, 7.0], [0.0, 0.0, 7.0], [-7.42, -13.653, 7.0], [-4.638, -12.287, 7.0], [-1.546, -4.096, 7.0], [-5.565, -2.73, 7.0], [-2.783, -1.365, 7.0], [-7.111, -6.826, 7.0], [-4.329, -5.461, 7.0]]}, "structure_after_dft": {"cell_A": [[-6.802, 0.0, 0.0], [-3.401, -15.018, 0.0], [0.0, 0.0, 33.227]], "symbols": ["Ti", "Ti", "S", "S", "S", "S", "S", "S", "Ti", "Ti", "S", "S", "S", "S", "S", "S", "Ti", "Ti", "S", "S", "S", "S", "S", "S", "Ti", "Ti", "S", "S", "S", "S", "S", "S", "Ti", "Ti", "S", "S", "S", "S", "S", "S", "Ti", "Ti", "S", "S", "S", "S", "S", "S", "Ti", "Ti", "Ti", "Ti", "Ti", "Ti", "Ti", "Ti", "Ti", "Ti", "Ti", "N", "N", "N", "N", "N", "N", "N", "N", "N", "N", "N", "Ti", "Ti", "Ti", "Ti", "Ti", "Ti", "Ti", "Ti", "Ti", "Ti", "Ti", "N", "N", "N", "N", "N", "N", "N", "N", "N", "N", "N", "Ti", "Ti", "Ti", "Ti", "Ti", "Ti", "Ti", "Ti", "Ti", "Ti", "Ti", "N", "N", "N", "N", "N", "N", "N", "N", "N", "N", "N", "Ti", "Ti", "Ti", "Ti", "Ti", "Ti", "Ti", "Ti", "Ti", "Ti", "Ti", "N", "N", "N", "N", "N", "N", "N", "N", "N", "N", "N", "Ti", "Ti", "Ti", "Ti", "Ti", "Ti", "Ti", "Ti", "Ti", "Ti", "Ti", "N", "N", "N", "N", "N", "N", "N", "N", "N", "N", "N", "Ti", "Ti", "Ti", "Ti", "Ti", "Ti", "Ti", "Ti", "Ti", "Ti", "Ti", "N", "N", "N", "N", "N", "N", "N", "N", "N", "N", "N"], "positions_A": [[-13.778, -23.483, 24.541], [-12.128, -21.013, 21.878], [-13.767, -22.098, 20.394], [-12.084, -22.459, 26.044], [-13.987, -20.064, 20.163], [-12.065, -19.509, 25.982], [-13.818, -20.981, 23.608], [-12.058, -23.501, 22.765], [-13.762, -18.486, 24.504], [-11.989, -15.945, 21.845], [-13.543, -16.894, 20.17], [-12.04, -17.474, 25.995], [-13.743, -14.862, 20.414], [-12.057, -14.52, 26.045], [-13.706, -15.988, 23.611], [-12.083, -18.478, 22.708], [-10.367, -23.481, 24.562], [-8.732, -21.02, 21.842], [-10.414, -21.955, 20.185], [-8.67, -22.452, 26.045], [-10.568, -19.915, 20.428], [-8.68, -19.498, 25.994], [-10.403, -21.007, 23.609], [-8.677, -23.497, 22.764], [-10.36, -18.485, 24.475], [-8.59, -15.95, 21.878], [-10.149, -17.039, 20.414], [-8.656, -17.463, 25.984], [-10.3, -14.996, 20.192], [-8.643, -14.513, 26.046], [-10.318, -15.963, 23.61], [-8.639, -18.49, 22.708], [-10.36, -13.489, 24.564], [-8.659, -10.976, 22.03], [-10.643, -12.004, 20.22], [-8.66, -12.477, 26.057], [-10.2, -10.008, 20.473], [-8.668, -9.476, 26.054], [-10.387, -11.003, 23.697], [-8.672, -13.466, 22.766], [-6.95, -13.488, 24.544], [-5.268, -10.978, 21.907], [-7.146, -11.949, 20.455], [-5.271, -12.484, 26.066], [-6.728, -9.941, 20.258], [-5.254, -9.47, 26.064], [-6.942, -10.951, 23.701], [-5.25, -13.471, 22.767], [-5.604, -2.688, 17.448], [-2.795, -1.443, 17.48], [-0.013, 0.053, 17.49], [-7.096, -6.888, 17.489], [-4.32, -5.38, 17.481], [-1.509, -4.143, 17.445], [-8.66, -10.919, 17.432], [-5.895, -9.596, 17.477], [-3.12, -8.159, 17.465], [-7.392, -13.673, 17.463], [-4.614, -12.261, 17.483], [-5.408, -14.325, 17.523], [-9.406, -12.969, 17.514], [-6.636, -11.606, 17.499], [-3.556, -3.416, 17.495], [-0.793, -2.061, 17.507], [-4.808, -0.689, 17.51], [-5.105, -7.519, 17.52], [-2.304, -6.14, 17.51], [-6.32, -4.765, 17.51], [-3.876, -10.24, 17.502], [-7.906, -8.877, 17.516], [-0.773, -2.048, 15.432], [-4.792, -0.683, 15.432], [-5.411, -14.335, 15.432], [-2.319, -6.144, 15.432], [-6.338, -4.778, 15.432], [-3.556, -3.413, 15.432], [-3.865, -10.24, 15.432], [-7.884, -8.874, 15.432], [-5.102, -7.509, 15.432], [-9.43, -12.97, 15.432], [-6.648, -11.605, 15.432], [-7.42, -13.653, 15.465], [-4.638, -12.287, 15.465], [-8.657, -10.922, 15.465], [-5.565, -2.73, 15.465], [-2.783, -1.365, 15.465], [0.0, 0.0, 15.465], [-7.111, -6.826, 15.465], [-4.329, -5.461, 15.465], [-1.546, -4.096, 15.465], [-5.875, -9.557, 15.465], [-3.092, -8.192, 15.465], [-2.783, -1.365, 13.364], [0.0, 0.0, 13.364], [-7.42, -13.653, 13.364], [-4.329, -5.461, 13.364], [-1.546, -4.096, 13.364], [-5.565, -2.73, 13.364], [-5.875, -9.557, 13.364], [-3.092, -8.192, 13.364], [-7.111, -6.826, 13.364], [-4.638, -12.287, 13.364], [-8.657, -10.922, 13.364], [-9.43, -12.97, 13.326], [-6.648, -11.605, 13.326], [-3.865, -10.24, 13.326], [-0.773, -2.048, 13.326], [-4.792, -0.683, 13.326], [-5.411, -14.335, 13.326], [-2.319, -6.144, 13.326], [-6.338, -4.778, 13.326], [-3.556, -3.413, 13.326], [-7.884, -8.874, 13.326], [-5.102, -7.509, 13.326], [-4.792, -0.683, 11.232], [-5.411, -14.335, 11.232], [-9.43, -12.97, 11.232], [-6.338, -4.778, 11.232], [-3.556, -3.413, 11.232], [-0.773, -2.048, 11.232], [-7.884, -8.874, 11.232], [-5.102, -7.509, 11.232], [-2.319, -6.144, 11.232], [-6.648, -11.605, 11.232], [-3.865, -10.24, 11.232], [-4.638, -12.287, 11.272], [-8.657, -10.922, 11.272], [-5.875, -9.557, 11.272], [-2.783, -1.365, 11.272], [0.0, 0.0, 11.272], [-7.42, -13.653, 11.272], [-4.329, -5.461, 11.272], [-1.546, -4.096, 11.272], [-5.565, -2.73, 11.272], [-3.092, -8.192, 11.272], [-7.111, -6.826, 11.272], [0.0, 0.0, 9.177], [-7.42, -13.653, 9.177], [-4.638, -12.287, 9.177], [-1.546, -4.096, 9.177], [-5.565, -2.73, 9.177], [-2.783, -1.365, 9.177], [-3.092, -8.192, 9.177], [-7.111, -6.826, 9.177], [-4.329, -5.461, 9.177], [-8.657, -10.922, 9.177], [-5.875, -9.557, 9.177], [-6.648, -11.605, 9.142], [-3.865, -10.24, 9.142], [-7.884, -8.874, 9.142], [-4.792, -0.683, 9.142], [-5.411, -14.335, 9.142], [-9.43, -12.97, 9.142], [-6.338, -4.778, 9.142], [-3.556, -3.413, 9.142], [-0.773, -2.048, 9.142], [-5.102, -7.509, 9.142], [-2.319, -6.144, 9.142], [-5.411, -14.335, 7.181], [-9.43, -12.97, 7.181], [-6.648, -11.605, 7.181], [-3.556, -3.413, 7.181], [-0.773, -2.048, 7.181], [-4.792, -0.683, 7.181], [-5.102, -7.509, 7.181], [-2.319, -6.144, 7.181], [-6.338, -4.778, 7.181], [-3.865, -10.24, 7.181], [-7.884, -8.874, 7.181], [-8.657, -10.922, 7.024], [-5.875, -9.557, 7.024], [-3.092, -8.192, 7.024], [0.0, 0.0, 7.024], [-7.42, -13.653, 7.024], [-4.638, -12.287, 7.024], [-1.546, -4.096, 7.024], [-5.565, -2.73, 7.024], [-2.783, -1.365, 7.024], [-7.111, -6.826, 7.024], [-4.329, -5.461, 7.024]]}}], "notes_on_the_results": {"notes": ["in the slab's own method the sheet's conduction edge lies at −0.31 eV from the Fermi level, so with 0.1 eV of smearing electrons enter that band and hold the Fermi level there; the electron barrier uses HSE06's edge with its spin–orbit shift, which lies at +0.37 eV from that one", "the sheet is chemically bound, by over 1 J/m², so mixed states may lie in its gap, and the barriers only say where the free sheet's edges would lie"]}, "run_times": ["starting structure from the learned potential PET-MAD, 2 runs (158 to 180 atoms): 89 to 129 s each on 16 vCPUs (AMD EPYC, Intel Xeon).", "r²SCAN+rVV10 relaxation in our DFT code, 2 runs (158 to 180 atoms): 668 to 1,820 s each on 60 vCPUs (AMD EPYC).", "r²SCAN+rVV10 single point in our DFT code, 2 runs (158 to 180 atoms): 241 to 345 s each on 60 vCPUs (AMD EPYC).", "r²SCAN+rVV10 single points on the whole and its two parts in our DFT code, 2 runs (158 to 180 atoms): 257 to 280 s each on 60 vCPUs (AMD EPYC, Intel Xeon)."]}